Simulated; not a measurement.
{"material": "amorphous Sc₀.₆Sr₀.₄O₀.₇₉N₀.₃₄ on 4H-SiC", "family": "amorphous insulators on GaN and silicon carbide", "design": {"channel": "4H-SiC", "host": "Sc", "guest": "Sr", "share": 0.4, "nitrogen": 0.3}, "what": "one periodic stack of amorphous Sc₀.₆Sr₀.₄O₀.₇₉N₀.₃₄ and 4H-SiC(0001), with two interfaces", "formula": "Sc30Sr20C120H24N20O47Si120", "method": "Quenched from the melt with the learned potential PET-MAD, and partly relaxed in r²SCAN with the channel's inner planes held. The barriers use this stack's line-up, HSE06 edges for the channel, and dielectric-dependent PBE0 edges for the vibrating glass. The channel is two mirrored halves, whose backs are capped with hydrogen and face each other across a gap.", "check_against_measurements": {"summary": "Barriers for holes were compared with 18 photoemission values from three groups, mostly of simple oxides on GaN. A change of insulator within one group's values was 0.63 eV off, against 1.03 eV for predicting no change, but among the metal oxides alone it was hardly better than predicting no change. Barriers for electrons failed the same check (1.6 eV off, no better than no change), and oxynitrides, the interface's own dipole and the other properties are unchecked.", "properties": {"barrier for holes": {"bar": "missed, with an error in a change of 0.63 eV, where 0.5 was allowed and predicting no change gives 1.03", "least_change_taken_as_resolved": "0.65 eV"}}, "failed": {"barrier for electrons": "an error in a change of 1.63 eV, against a bar of 0.50 and 1.60 for predicting no change"}}, "known_limit": "Against 12 measured cases on GaN and SiC, ten of this method's conduction edges were within about 0.8 eV, as often high as low. MgO's was about 3 eV too low, and that of an oxide of Al and Ti 1.5 eV too high. So a change in the barrier for electrons between insulators was no better than predicting none.", "caveats": ["By our own rule, a cell is partly crystallised if its cations' strongest Bragg peak is over half a perfect crystal's. Glassy ones have 0.15 to 0.4 of it, and some lie between.", "The hybrid's gaps of these glasses can miss those of real films by about 2 eV either way. Silica's is 9.9 eV against a measured 8.9 (Afanas'ev and Stesmans, 2000), and MgO's barriers on GaN are 2.3 eV for holes and 0.1 for electrons, against a measured 1.2 and 2.8 (Supardan and colleagues, 2019)."], "quench_ps": 13.8, "partly_crystallised": false, "strongest_bragg_peak_of_the_cations": 0.188, "barriers_ev": {"electrons": 0.046, "holes": 0.407}, "r2scan_gap_at_one_k_point_ev": 0.907, "largest_force_left_ev_angstrom": 0.352, "structure_from_learned_potential": {"lattice_angstrom": [[9.228, 5.328, 0.0], [-9.228, 5.328, 0.0], [0.0, 0.0, 48.55]], "sites_fractional": [["Si", 0.9961, 0.5011, 0.5626], ["Si", 0.1644, 0.8324, 0.5544], ["Si", 0.0037, 0.0011, 0.5667], ["Si", 0.1715, 0.3358, 0.563], ["Si", 0.3315, 0.6703, 0.5676], ["Si", 0.3317, 0.1678, 0.5652], ["Si", 0.5009, 0.5069, 0.5665], ["Si", 0.6697, 0.8413, 0.5673], ["Si", 0.4979, 0.9972, 0.5653], ["Si", 0.6643, 0.3324, 0.5695], ["Si", 0.829, 0.667, 0.5626], ["Si", 0.8406, 0.1695, 0.5651], ["C", 0.1652, 0.6654, 0.5507], ["C", 0.3329, 0.001, 0.551], ["C", 0.1665, 0.1665, 0.5514], ["C", 0.3349, 0.5053, 0.552], ["C", 0.4988, 0.833, 0.5525], ["C", 0.5008, 0.3357, 0.5535], ["C", 0.6657, 0.6714, 0.5518], ["C", 0.838, 0.003, 0.5521], ["C", 0.6681, 0.1677, 0.5538], ["C", 0.8286, 0.4984, 0.5518], ["C", 0.9977, 0.8341, 0.5508], ["C", 0.0027, 0.3373, 0.5512], ["Si", 0.167, 0.6654, 0.5115], ["Si", 0.3346, 0.0013, 0.5117], ["Si", 0.1664, 0.1669, 0.5127], ["Si", 0.3346, 0.5016, 0.5131], ["Si", 0.5005, 0.8329, 0.5135], ["Si", 0.5006, 0.3344, 0.5139], ["Si", 0.6654, 0.6672, 0.5131], ["Si", 0.8339, 0.0006, 0.5133], ["Si", 0.6671, 0.1669, 0.5138], ["Si", 0.8308, 0.4983, 0.5128], ["Si", 0.9984, 0.8339, 0.5115], ["Si", 0.0, 0.3333, 0.5124], ["C", 0.1667, 0.5, 0.4997], ["C", 0.3333, 0.8333, 0.4997], ["C", 0.1667, 1.0, 0.4997], ["C", 0.3333, 0.3333, 0.4997], ["C", 0.5, 0.6667, 0.4997], ["C", 0.5, 0.1667, 0.4997], ["C", 0.6667, 0.5, 0.4997], ["C", 0.8333, 0.8333, 0.4997], ["C", 0.6667, 1.0, 0.4997], ["C", 0.8333, 0.3333, 0.4997], ["C", 0.0, 0.6667, 0.4997], ["C", 0.0, 0.1667, 0.4997], ["Si", 0.1667, 0.5, 0.4607], ["Si", 0.3333, 0.8333, 0.4607], ["Si", 0.1667, 1.0, 0.4607], ["Si", 0.3333, 0.3333, 0.4607], ["Si", 0.5, 0.6667, 0.4607], ["Si", 0.5, 0.1667, 0.4607], ["Si", 0.6667, 0.5, 0.4607], ["Si", 0.8333, 0.8333, 0.4607], ["Si", 0.6667, 1.0, 0.4607], ["Si", 0.8333, 0.3333, 0.4607], ["Si", 0.0, 0.6667, 0.4607], ["Si", 0.0, 0.1667, 0.4607], ["C", 0.1667, 0.6667, 0.4477], ["C", 0.3333, 0.0, 0.4477], ["C", 0.1667, 0.1667, 0.4477], ["C", 0.3333, 0.5, 0.4477], ["C", 0.5, 0.8333, 0.4477], ["C", 0.5, 0.3333, 0.4477], ["C", 0.6667, 0.6667, 0.4477], ["C", 0.8333, 0.0, 0.4477], ["C", 0.6667, 0.1667, 0.4477], ["C", 0.8333, 0.5, 0.4477], ["C", 0.0, 0.8333, 0.4477], ["C", 0.0, 0.3333, 0.4477], ["Si", 0.1667, 0.6667, 0.4089], ["Si", 0.3333, 0.0, 0.4089], ["Si", 0.1667, 0.1667, 0.4089], ["Si", 0.3333, 0.5, 0.4089], ["Si", 0.5, 0.8333, 0.4089], ["Si", 0.5, 0.3333, 0.4089], ["Si", 0.6667, 0.6667, 0.4089], ["Si", 0.8333, 0.0, 0.4089], ["Si", 0.6667, 0.1667, 0.4089], ["Si", 0.8333, 0.5, 0.4089], ["Si", 0.0, 0.8333, 0.4089], ["Si", 0.0, 0.3333, 0.4089], ["C", 1.0, 0.5, 0.396], ["C", 0.1667, 0.8333, 0.396], ["C", 0.0, 0.0, 0.396], ["C", 0.1667, 0.3333, 0.396], ["C", 0.3333, 0.6667, 0.396], ["C", 0.3333, 0.1667, 0.396], ["C", 0.5, 0.5, 0.396], ["C", 0.6667, 0.8333, 0.396], ["C", 0.5, 1.0, 0.396], ["C", 0.6667, 0.3333, 0.396], ["C", 0.8333, 0.6667, 0.396], ["C", 0.8333, 0.1667, 0.396], ["Si", 1.0, 0.5, 0.357], ["Si", 0.1667, 0.8333, 0.357], ["Si", 0.0, 0.0, 0.357], ["Si", 0.1667, 0.3333, 0.357], ["Si", 0.3333, 0.6667, 0.357], ["Si", 0.3333, 0.1667, 0.357], ["Si", 0.5, 0.5, 0.357], ["Si", 0.6667, 0.8333, 0.357], ["Si", 0.5, 1.0, 0.357], ["Si", 0.6667, 0.3333, 0.357], ["Si", 0.8333, 0.6667, 0.357], ["Si", 0.8333, 0.1667, 0.357], ["C", 0.1667, 0.6667, 0.344], ["C", 0.3333, 0.0, 0.344], ["C", 0.1667, 0.1667, 0.344], ["C", 0.3333, 0.5, 0.344], ["C", 0.5, 0.8333, 0.344], ["C", 0.5, 0.3333, 0.344], ["C", 0.6667, 0.6667, 0.344], ["C", 0.8333, 0.0, 0.344], ["C", 0.6667, 0.1667, 0.344], ["C", 0.8333, 0.5, 0.344], ["C", 0.0, 0.8333, 0.344], ["C", 0.0, 0.3333, 0.344], ["H", 0.1667, 0.6667, 0.322], ["H", 0.3333, 0.0, 0.322], ["H", 0.1667, 0.1667, 0.322], ["H", 0.3333, 0.5, 0.322], ["H", 0.5, 0.8333, 0.322], ["H", 0.5, 0.3333, 0.322], ["H", 0.6667, 0.6667, 0.322], ["H", 0.8333, 0.0, 0.322], ["H", 0.6667, 0.1667, 0.322], ["H", 0.8333, 0.5, 0.322], ["H", 0.0, 0.8333, 0.322], ["H", 0.0, 0.3333, 0.322], ["Si", 0.0049, 0.5004, 0.9983], ["Si", 0.1661, 0.8334, 0.9994], ["Si", 0.997, 0.0024, 0.0017], ["Si", 0.1647, 0.3339, 0.0076], ["Si", 0.334, 0.6695, 0.9965], ["Si", 0.3337, 0.1765, 0.9978], ["Si", 0.5111, 0.5053, 0.9984], ["Si", 0.6711, 0.8422, 0.9969], ["Si", 0.4995, 0.008, 0.9984], ["Si", 0.6683, 0.3345, 0.9988], ["Si", 0.8368, 0.6688, 0.0054], ["Si", 0.8303, 0.1655, 0.9997], ["C", 0.1696, 0.6688, 0.0121], ["C", 0.3307, 0.0043, 0.0118], ["C", 0.1659, 0.1676, 0.0139], ["C", 0.3367, 0.5021, 0.011], ["C", 0.5008, 0.8367, 0.0105], ["C", 0.5031, 0.3374, 0.0125], ["C", 0.6697, 0.6738, 0.0127], ["C", 0.8317, 0.0007, 0.0137], ["C", 0.6659, 0.1691, 0.0133], ["C", 0.8365, 0.5002, 0.0128], ["C", 0.0032, 0.8372, 0.0138], ["C", 0.9986, 0.3341, 0.014], ["Si", 0.168, 0.6677, 0.0511], ["Si", 0.3334, 0.0009, 0.051], ["Si", 0.1668, 0.1662, 0.0528], ["Si", 0.3347, 0.5013, 0.0518], ["Si", 0.5002, 0.8345, 0.0504], ["Si", 0.5008, 0.3336, 0.0512], ["Si", 0.667, 0.6681, 0.0519], ["Si", 0.8318, 0.9994, 0.0519], ["Si", 0.6657, 0.1665, 0.0516], ["Si", 0.8337, 0.4995, 0.052], ["Si", 0.0007, 0.8338, 0.0526], ["Si", 0.999, 0.3333, 0.0527], ["C", 0.1667, 0.5, 0.0647], ["C", 0.3333, 0.8333, 0.0647], ["C", 0.1667, 1.0, 0.0647], ["C", 0.3333, 0.3333, 0.0647], ["C", 0.5, 0.6667, 0.0647], ["C", 0.5, 0.1667, 0.0647], ["C", 0.6667, 0.5, 0.0647], ["C", 0.8333, 0.8333, 0.0647], ["C", 0.6667, 1.0, 0.0647], ["C", 0.8333, 0.3333, 0.0647], ["C", 0.0, 0.6667, 0.0647], ["C", 0.0, 0.1667, 0.0647], ["Si", 0.1667, 0.5, 0.1037], ["Si", 0.3333, 0.8333, 0.1037], ["Si", 0.1667, 1.0, 0.1037], ["Si", 0.3333, 0.3333, 0.1037], ["Si", 0.5, 0.6667, 0.1037], ["Si", 0.5, 0.1667, 0.1037], ["Si", 0.6667, 0.5, 0.1037], ["Si", 0.8333, 0.8333, 0.1037], ["Si", 0.6667, 1.0, 0.1037], ["Si", 0.8333, 0.3333, 0.1037], ["Si", 0.0, 0.6667, 0.1037], ["Si", 0.0, 0.1667, 0.1037], ["C", 0.1667, 0.6667, 0.1167], ["C", 0.3333, 0.0, 0.1167], ["C", 0.1667, 0.1667, 0.1167], ["C", 0.3333, 0.5, 0.1167], ["C", 0.5, 0.8333, 0.1167], ["C", 0.5, 0.3333, 0.1167], ["C", 0.6667, 0.6667, 0.1167], ["C", 0.8333, 0.0, 0.1167], ["C", 0.6667, 0.1667, 0.1167], ["C", 0.8333, 0.5, 0.1167], ["C", 0.0, 0.8333, 0.1167], ["C", 0.0, 0.3333, 0.1167], ["Si", 0.1667, 0.6667, 0.1556], ["Si", 0.3333, 0.0, 0.1556], ["Si", 0.1667, 0.1667, 0.1556], ["Si", 0.3333, 0.5, 0.1556], ["Si", 0.5, 0.8333, 0.1556], ["Si", 0.5, 0.3333, 0.1556], ["Si", 0.6667, 0.6667, 0.1556], ["Si", 0.8333, 0.0, 0.1556], ["Si", 0.6667, 0.1667, 0.1556], ["Si", 0.8333, 0.5, 0.1556], ["Si", 0.0, 0.8333, 0.1556], ["Si", 0.0, 0.3333, 0.1556], ["C", 1.0, 0.5, 0.1684], ["C", 0.1667, 0.8333, 0.1684], ["C", 0.0, 0.0, 0.1684], ["C", 0.1667, 0.3333, 0.1684], ["C", 0.3333, 0.6667, 0.1684], ["C", 0.3333, 0.1667, 0.1684], ["C", 0.5, 0.5, 0.1684], ["C", 0.6667, 0.8333, 0.1684], ["C", 0.5, 1.0, 0.1684], ["C", 0.6667, 0.3333, 0.1684], ["C", 0.8333, 0.6667, 0.1684], ["C", 0.8333, 0.1667, 0.1684], ["Si", 1.0, 0.5, 0.2074], ["Si", 0.1667, 0.8333, 0.2074], ["Si", 0.0, 0.0, 0.2074], ["Si", 0.1667, 0.3333, 0.2074], ["Si", 0.3333, 0.6667, 0.2074], ["Si", 0.3333, 0.1667, 0.2074], ["Si", 0.5, 0.5, 0.2074], ["Si", 0.6667, 0.8333, 0.2074], ["Si", 0.5, 1.0, 0.2074], ["Si", 0.6667, 0.3333, 0.2074], ["Si", 0.8333, 0.6667, 0.2074], ["Si", 0.8333, 0.1667, 0.2074], ["C", 0.1667, 0.6667, 0.2204], ["C", 0.3333, 0.0, 0.2204], ["C", 0.1667, 0.1667, 0.2204], ["C", 0.3333, 0.5, 0.2204], ["C", 0.5, 0.8333, 0.2204], ["C", 0.5, 0.3333, 0.2204], ["C", 0.6667, 0.6667, 0.2204], ["C", 0.8333, 0.0, 0.2204], ["C", 0.6667, 0.1667, 0.2204], ["C", 0.8333, 0.5, 0.2204], ["C", 0.0, 0.8333, 0.2204], ["C", 0.0, 0.3333, 0.2204], ["H", 0.1667, 0.6667, 0.2425], ["H", 0.3333, 0.0, 0.2425], ["H", 0.1667, 0.1667, 0.2425], ["H", 0.3333, 0.5, 0.2425], ["H", 0.5, 0.8333, 0.2425], ["H", 0.5, 0.3333, 0.2425], ["H", 0.6667, 0.6667, 0.2425], ["H", 0.8333, 0.0, 0.2425], ["H", 0.6667, 0.1667, 0.2425], ["H", 0.8333, 0.5, 0.2425], ["H", 0.0, 0.8333, 0.2425], ["H", 0.0, 0.3333, 0.2425], ["Sc", 0.8456, 0.3221, 0.9407], ["Sc", 0.7334, 0.931, 0.6799], ["O", 0.6863, 0.8502, 0.9631], ["Sc", 0.8282, 0.8284, 0.6211], ["N", 0.3081, 0.0286, 0.6676], ["N", 0.6708, 0.249, 0.9093], ["N", 0.1486, 0.1532, 0.7065], ["N", 0.3141, 0.0421, 0.9139], ["Sr", 0.447, 0.5851, 0.7229], ["Sr", 0.7151, 0.1617, 0.8048], ["O", 0.9138, 0.6497, 0.6521], ["O", 0.7195, 0.7624, 0.6585], ["O", 0.9301, 0.05, 0.6574], ["O", 0.093, 0.3488, 0.6496], ["O", 0.8924, 0.7699, 0.7758], ["Sr", 0.4944, 0.6975, 0.6322], ["Sc", 0.8848, 0.0521, 0.9399], ["N", 0.3003, 0.6659, 0.6021], ["O", 0.1468, 0.4319, 0.7179], ["N", 0.8367, 0.4792, 0.8018], ["Sc", 0.458, 0.4453, 0.8619], ["O", 0.4378, 0.2685, 0.8392], ["O", 0.6855, 0.4852, 0.8563], ["Sr", 0.3258, 0.4252, 0.9403], ["Sr", 0.7778, 0.7005, 0.9426], ["O", 0.5531, 0.9263, 0.6672], ["O", 0.5324, 0.2307, 0.7874], ["O", 0.237, 0.708, 0.9064], ["O", 0.2466, 0.9795, 0.7812], ["N", 0.6164, 0.9674, 0.8826], ["Sc", 0.8399, 0.5798, 0.7565], ["O", 0.3028, 0.7872, 0.7169], ["Sc", 0.3609, 0.0771, 0.8153], ["O", 0.3211, 0.1485, 0.598], ["Sr", 0.0927, 0.9306, 0.7441], ["Sc", 0.612, 0.3991, 0.8141], ["O", 0.9469, 0.1298, 0.8509], ["N", 0.9561, 0.2238, 0.9132], ["O", 0.6809, 0.0706, 0.7578], ["N", 0.6735, 0.3402, 0.6052], ["O", 0.4751, 0.4134, 0.6786], ["Sc", 0.7213, 0.2202, 0.7288], ["O", 0.15, 0.6358, 0.7683], ["O", 0.4914, 0.7038, 0.7668], ["N", 0.0076, 0.4854, 0.9644], ["O", 0.5475, 0.6767, 0.8612], ["Sr", 0.327, 0.4996, 0.7961], ["N", 0.8302, 0.1629, 0.9659], ["Sc", 0.1447, 0.4833, 0.6168], ["Sr", 0.0407, 0.8941, 0.6761], ["Sr", 0.3052, 0.6617, 0.8653], ["O", 0.8862, 0.4079, 0.7464], ["O", 0.172, 0.3333, 0.5972], ["O", 0.9993, 0.0011, 0.9685], ["Sr", 0.4754, 0.8618, 0.9298], ["Sc", 0.9916, 0.4504, 0.7836], ["O", 0.8384, 0.6769, 0.5964], ["O", 0.741, 0.8646, 0.8165], ["Sc", 0.6035, 0.8902, 0.8454], ["Sr", 0.2483, 0.9188, 0.6179], ["Sc", 0.6661, 0.7021, 0.7803], ["Sr", 0.0942, 0.7702, 0.8082], ["O", 0.474, 0.9893, 0.5981], ["Sr", 0.416, 0.8866, 0.7654], ["Sr", 0.6629, 0.1073, 0.6267], ["O", 0.9863, 0.9437, 0.9167], ["N", 0.6824, 0.8574, 0.6019], ["N", 0.6373, 0.5169, 0.7468], ["N", 0.572, 0.5595, 0.8111], ["O", 0.0996, 0.5624, 0.8344], ["O", 0.5, 0.5199, 0.5998], ["O", 0.9253, 0.728, 0.845], ["O", 0.3316, 0.6597, 0.9632], ["Sc", 0.4211, 0.9649, 0.6921], ["O", 0.1437, 0.8225, 0.9655], ["Sc", 0.7247, 0.6955, 0.8403], ["Sr", 0.083, 0.8228, 0.8851], ["O", 0.9959, 0.5091, 0.5969], ["Sc", 0.1326, 0.2599, 0.7403], ["Sc", 0.7948, 0.1696, 0.8849], ["O", 0.5352, 0.5266, 0.9656], ["Sc", 0.7032, 0.443, 0.898], ["N", 0.8996, 0.5892, 0.9147], ["Sc", 0.0311, 0.2346, 0.685], ["Sc", 0.0425, 0.3367, 0.8416], ["Sc", 0.4894, 0.1817, 0.9399], ["Sc", 0.1156, 0.6062, 0.7266], ["O", 0.0467, 0.3123, 0.8003], ["N", 0.8285, 0.1339, 0.7067], ["O", 0.189, 0.9906, 0.841], ["Sc", 0.3593, 0.2098, 0.6923], ["O", 0.6725, 0.335, 0.9654], ["Sr", 0.7291, 0.5886, 0.6902], ["N", 0.0138, 0.991, 0.602], ["Sr", 0.9996, 0.0273, 0.8104], ["Sr", 0.4663, 0.098, 0.8738], ["Sr", 0.4582, 0.3304, 0.6284], ["Sc", 0.0931, 0.6467, 0.9373], ["Sc", 0.8916, 0.5174, 0.8428], ["O", 0.8703, 0.185, 0.5989], ["O", 0.7136, 0.8199, 0.7152], ["Sc", 0.8465, 0.5275, 0.6188], ["O", 0.9847, 0.0763, 0.7598], ["N", 0.3227, 0.1952, 0.9634], ["Sc", 0.4877, 0.3033, 0.7526], ["N", 0.4742, 0.9624, 0.8251], ["O", 0.8379, 0.3103, 0.851], ["O", 0.3231, 0.3473, 0.7579], ["O", 0.9739, 0.6854, 0.7212], ["O", 0.2493, 0.4065, 0.8569], ["Sc", 0.7992, 0.9966, 0.7393], ["Sr", 0.1186, 0.1475, 0.8838], ["Sc", 0.0177, 0.162, 0.6208], ["O", 0.4912, 0.0236, 0.9653], ["O", 0.4914, 0.4217, 0.9016], ["N", 0.5007, 0.1665, 0.7191], ["Sc", 0.166, 0.0019, 0.9434]]}, "structure_after_r2scan": {"lattice_angstrom": [[9.228, 5.328, 0.0], [-9.228, 5.328, 0.0], [0.0, 0.0, 48.55]], "sites_fractional": [["Si", 0.9977, 0.4987, 0.5626], ["Si", 0.1654, 0.8319, 0.5545], ["Si", 0.0043, 0.0011, 0.5659], ["Si", 0.1711, 0.3365, 0.5629], ["Si", 0.3334, 0.6681, 0.5678], ["Si", 0.3307, 0.1659, 0.565], ["Si", 0.5011, 0.5028, 0.5661], ["Si", 0.6701, 0.8384, 0.5674], ["Si", 0.5004, 0.9968, 0.565], ["Si", 0.6639, 0.3281, 0.5689], ["Si", 0.8318, 0.6667, 0.5638], ["Si", 0.8403, 0.1681, 0.5648], ["C", 0.1669, 0.6653, 0.5511], ["C", 0.3341, 0.0001, 0.5509], ["C", 0.1673, 0.1675, 0.5512], ["C", 0.3361, 0.5041, 0.5519], ["C", 0.5, 0.8316, 0.5526], ["C", 0.5004, 0.3329, 0.5532], ["C", 0.6675, 0.6692, 0.5523], ["C", 0.837, 0.001, 0.552], ["C", 0.6688, 0.1659, 0.5532], ["C", 0.8302, 0.4981, 0.5522], ["C", 0.9986, 0.833, 0.5508], ["C", 0.0024, 0.3355, 0.5508], ["Si", 0.1673, 0.6655, 0.5116], ["Si", 0.3345, 0.0009, 0.5116], ["Si", 0.1666, 0.1672, 0.5127], ["Si", 0.3349, 0.5015, 0.5132], ["Si", 0.5007, 0.8324, 0.5136], ["Si", 0.5004, 0.3338, 0.5138], ["Si", 0.666, 0.6668, 0.5134], ["Si", 0.8337, 0.0003, 0.5133], ["Si", 0.6674, 0.1665, 0.5137], ["Si", 0.831, 0.4983, 0.5131], ["Si", 0.9985, 0.8335, 0.5115], ["Si", 0.9997, 0.3329, 0.5123], ["C", 0.1667, 0.5, 0.4997], ["C", 0.3333, 0.8333, 0.4997], ["C", 0.1667, 1.0, 0.4997], ["C", 0.3333, 0.3333, 0.4997], ["C", 0.5, 0.6667, 0.4997], ["C", 0.5, 0.1667, 0.4997], ["C", 0.6667, 0.5, 0.4997], ["C", 0.8333, 0.8333, 0.4997], ["C", 0.6667, 1.0, 0.4997], ["C", 0.8333, 0.3333, 0.4997], ["C", 0.0, 0.6667, 0.4997], ["C", 0.0, 0.1667, 0.4997], ["Si", 0.1667, 0.5, 0.4607], ["Si", 0.3333, 0.8333, 0.4607], ["Si", 0.1667, 1.0, 0.4607], ["Si", 0.3333, 0.3333, 0.4607], ["Si", 0.5, 0.6667, 0.4607], ["Si", 0.5, 0.1667, 0.4607], ["Si", 0.6667, 0.5, 0.4607], ["Si", 0.8333, 0.8333, 0.4607], ["Si", 0.6667, 1.0, 0.4607], ["Si", 0.8333, 0.3333, 0.4607], ["Si", 0.0, 0.6667, 0.4607], ["Si", 0.0, 0.1667, 0.4607], ["C", 0.1667, 0.6667, 0.4477], ["C", 0.3333, 0.0, 0.4477], ["C", 0.1667, 0.1667, 0.4477], ["C", 0.3333, 0.5, 0.4477], ["C", 0.5, 0.8333, 0.4477], ["C", 0.5, 0.3333, 0.4477], ["C", 0.6667, 0.6667, 0.4477], ["C", 0.8333, 0.0, 0.4477], ["C", 0.6667, 0.1667, 0.4477], ["C", 0.8333, 0.5, 0.4477], ["C", 0.0, 0.8333, 0.4477], ["C", 0.0, 0.3333, 0.4477], ["Si", 0.1667, 0.6667, 0.4089], ["Si", 0.3333, 0.0, 0.4089], ["Si", 0.1667, 0.1667, 0.4089], ["Si", 0.3333, 0.5, 0.4089], ["Si", 0.5, 0.8333, 0.4089], ["Si", 0.5, 0.3333, 0.4089], ["Si", 0.6667, 0.6667, 0.4089], ["Si", 0.8333, 0.0, 0.4089], ["Si", 0.6667, 0.1667, 0.4089], ["Si", 0.8333, 0.5, 0.4089], ["Si", 0.0, 0.8333, 0.4089], ["Si", 0.0, 0.3333, 0.4089], ["C", 1.0, 0.5, 0.396], ["C", 0.1667, 0.8333, 0.396], ["C", 0.0, 0.0, 0.396], ["C", 0.1667, 0.3333, 0.396], ["C", 0.3333, 0.6667, 0.396], ["C", 0.3333, 0.1667, 0.396], ["C", 0.5, 0.5, 0.396], ["C", 0.6667, 0.8333, 0.396], ["C", 0.5, 1.0, 0.396], ["C", 0.6667, 0.3333, 0.396], ["C", 0.8333, 0.6667, 0.396], ["C", 0.8333, 0.1667, 0.396], ["Si", 1.0, 0.5, 0.357], ["Si", 0.1667, 0.8333, 0.357], ["Si", 0.0, 0.0, 0.357], ["Si", 0.1667, 0.3333, 0.357], ["Si", 0.3333, 0.6667, 0.357], ["Si", 0.3333, 0.1667, 0.357], ["Si", 0.5, 0.5, 0.357], ["Si", 0.6667, 0.8333, 0.357], ["Si", 0.5, 1.0, 0.357], ["Si", 0.6667, 0.3333, 0.357], ["Si", 0.8333, 0.6667, 0.357], ["Si", 0.8333, 0.1667, 0.357], ["C", 0.1667, 0.6667, 0.344], ["C", 0.3333, 0.0, 0.344], ["C", 0.1667, 0.1667, 0.344], ["C", 0.3333, 0.5, 0.344], ["C", 0.5, 0.8333, 0.344], ["C", 0.5, 0.3333, 0.344], ["C", 0.6667, 0.6667, 0.344], ["C", 0.8333, 0.0, 0.344], ["C", 0.6667, 0.1667, 0.344], ["C", 0.8333, 0.5, 0.344], ["C", 0.0, 0.8333, 0.344], ["C", 0.0, 0.3333, 0.344], ["H", 0.1667, 0.6667, 0.322], ["H", 0.3333, 0.0, 0.322], ["H", 0.1667, 0.1667, 0.322], ["H", 0.3333, 0.5, 0.322], ["H", 0.5, 0.8333, 0.322], ["H", 0.5, 0.3333, 0.322], ["H", 0.6667, 0.6667, 0.322], ["H", 0.8333, 0.0, 0.322], ["H", 0.6667, 0.1667, 0.322], ["H", 0.8333, 0.5, 0.322], ["H", 0.0, 0.8333, 0.322], ["H", 0.0, 0.3333, 0.322], ["Si", 0.003, 0.4947, 0.998], ["Si", 0.1648, 0.8288, 0.9993], ["Si", 0.9998, 0.0043, 0.0016], ["Si", 0.1633, 0.3314, 0.0073], ["Si", 0.3297, 0.6664, 0.9963], ["Si", 0.3334, 0.1701, 0.9989], ["Si", 0.5011, 0.4971, 0.998], ["Si", 0.6724, 0.8353, 0.9969], ["Si", 0.4972, 0.0041, 0.9981], ["Si", 0.6653, 0.332, 0.9984], ["Si", 0.8341, 0.6656, 0.008], ["Si", 0.8266, 0.1591, 0.999], ["C", 0.1663, 0.6645, 0.0123], ["C", 0.3292, 0.9984, 0.0123], ["C", 0.167, 0.167, 0.0145], ["C", 0.3339, 0.5009, 0.0113], ["C", 0.5011, 0.8334, 0.0097], ["C", 0.5016, 0.3346, 0.0127], ["C", 0.6657, 0.6663, 0.0122], ["C", 0.8315, 0.9966, 0.0135], ["C", 0.6642, 0.1669, 0.0127], ["C", 0.8349, 0.498, 0.0122], ["C", 0.0011, 0.8348, 0.0132], ["C", 0.9955, 0.3285, 0.0137], ["Si", 0.1675, 0.6667, 0.051], ["Si", 0.3333, 0.9996, 0.0511], ["Si", 0.1667, 0.1666, 0.0529], ["Si", 0.3336, 0.5005, 0.0517], ["Si", 0.5004, 0.8343, 0.0501], ["Si", 0.5004, 0.3329, 0.0512], ["Si", 0.666, 0.6666, 0.0521], ["Si", 0.8319, 0.9992, 0.0517], ["Si", 0.6652, 0.1661, 0.0511], ["Si", 0.8335, 0.4988, 0.0521], ["Si", 0.0007, 0.834, 0.0527], ["Si", 0.9987, 0.3322, 0.0524], ["C", 0.1667, 0.5, 0.0647], ["C", 0.3333, 0.8333, 0.0647], ["C", 0.1667, 1.0, 0.0647], ["C", 0.3333, 0.3333, 0.0647], ["C", 0.5, 0.6667, 0.0647], ["C", 0.5, 0.1667, 0.0647], ["C", 0.6667, 0.5, 0.0647], ["C", 0.8333, 0.8333, 0.0647], ["C", 0.6667, 1.0, 0.0647], ["C", 0.8333, 0.3333, 0.0647], ["C", 0.0, 0.6667, 0.0647], ["C", 0.0, 0.1667, 0.0647], ["Si", 0.1667, 0.5, 0.1037], ["Si", 0.3333, 0.8333, 0.1037], ["Si", 0.1667, 1.0, 0.1037], ["Si", 0.3333, 0.3333, 0.1037], ["Si", 0.5, 0.6667, 0.1037], ["Si", 0.5, 0.1667, 0.1037], ["Si", 0.6667, 0.5, 0.1037], ["Si", 0.8333, 0.8333, 0.1037], ["Si", 0.6667, 1.0, 0.1037], ["Si", 0.8333, 0.3333, 0.1037], ["Si", 0.0, 0.6667, 0.1037], ["Si", 0.0, 0.1667, 0.1037], ["C", 0.1667, 0.6667, 0.1167], ["C", 0.3333, 0.0, 0.1167], ["C", 0.1667, 0.1667, 0.1167], ["C", 0.3333, 0.5, 0.1167], ["C", 0.5, 0.8333, 0.1167], ["C", 0.5, 0.3333, 0.1167], ["C", 0.6667, 0.6667, 0.1167], ["C", 0.8333, 0.0, 0.1167], ["C", 0.6667, 0.1667, 0.1167], ["C", 0.8333, 0.5, 0.1167], ["C", 0.0, 0.8333, 0.1167], ["C", 0.0, 0.3333, 0.1167], ["Si", 0.1667, 0.6667, 0.1556], ["Si", 0.3333, 0.0, 0.1556], ["Si", 0.1667, 0.1667, 0.1556], ["Si", 0.3333, 0.5, 0.1556], ["Si", 0.5, 0.8333, 0.1556], ["Si", 0.5, 0.3333, 0.1556], ["Si", 0.6667, 0.6667, 0.1556], ["Si", 0.8333, 0.0, 0.1556], ["Si", 0.6667, 0.1667, 0.1556], ["Si", 0.8333, 0.5, 0.1556], ["Si", 0.0, 0.8333, 0.1556], ["Si", 0.0, 0.3333, 0.1556], ["C", 1.0, 0.5, 0.1684], ["C", 0.1667, 0.8333, 0.1684], ["C", 0.0, 0.0, 0.1684], ["C", 0.1667, 0.3333, 0.1684], ["C", 0.3333, 0.6667, 0.1684], ["C", 0.3333, 0.1667, 0.1684], ["C", 0.5, 0.5, 0.1684], ["C", 0.6667, 0.8333, 0.1684], ["C", 0.5, 1.0, 0.1684], ["C", 0.6667, 0.3333, 0.1684], ["C", 0.8333, 0.6667, 0.1684], ["C", 0.8333, 0.1667, 0.1684], ["Si", 1.0, 0.5, 0.2074], ["Si", 0.1667, 0.8333, 0.2074], ["Si", 0.0, 0.0, 0.2074], ["Si", 0.1667, 0.3333, 0.2074], ["Si", 0.3333, 0.6667, 0.2074], ["Si", 0.3333, 0.1667, 0.2074], ["Si", 0.5, 0.5, 0.2074], ["Si", 0.6667, 0.8333, 0.2074], ["Si", 0.5, 1.0, 0.2074], ["Si", 0.6667, 0.3333, 0.2074], ["Si", 0.8333, 0.6667, 0.2074], ["Si", 0.8333, 0.1667, 0.2074], ["C", 0.1667, 0.6667, 0.2204], ["C", 0.3333, 0.0, 0.2204], ["C", 0.1667, 0.1667, 0.2204], ["C", 0.3333, 0.5, 0.2204], ["C", 0.5, 0.8333, 0.2204], ["C", 0.5, 0.3333, 0.2204], ["C", 0.6667, 0.6667, 0.2204], ["C", 0.8333, 0.0, 0.2204], ["C", 0.6667, 0.1667, 0.2204], ["C", 0.8333, 0.5, 0.2204], ["C", 0.0, 0.8333, 0.2204], ["C", 0.0, 0.3333, 0.2204], ["H", 0.1667, 0.6667, 0.2425], ["H", 0.3333, 0.0, 0.2425], ["H", 0.1667, 0.1667, 0.2425], ["H", 0.3333, 0.5, 0.2425], ["H", 0.5, 0.8333, 0.2425], ["H", 0.5, 0.3333, 0.2425], ["H", 0.6667, 0.6667, 0.2425], ["H", 0.8333, 0.0, 0.2425], ["H", 0.6667, 0.1667, 0.2425], ["H", 0.8333, 0.5, 0.2425], ["H", 0.0, 0.8333, 0.2425], ["H", 0.0, 0.3333, 0.2425], ["Sc", 0.8504, 0.3016, 0.9392], ["Sc", 0.7454, 0.8991, 0.682], ["O", 0.693, 0.8296, 0.9633], ["Sc", 0.8366, 0.8384, 0.6216], ["N", 0.3089, 0.9774, 0.6676], ["N", 0.6553, 0.2013, 0.91], ["N", 0.1467, 0.1071, 0.7041], ["N", 0.3041, 0.1012, 0.9117], ["Sr", 0.4252, 0.5439, 0.7157], ["Sr", 0.7277, 0.1219, 0.8069], ["O", 0.9205, 0.5756, 0.6548], ["O", 0.749, 0.7379, 0.6598], ["O", 0.9063, 0.0376, 0.6535], ["O", 0.1109, 0.335, 0.6502], ["O", 0.8886, 0.7354, 0.769], ["Sr", 0.4992, 0.6807, 0.6322], ["Sc", 0.876, 0.0206, 0.9411], ["N", 0.304, 0.6599, 0.6026], ["O", 0.1523, 0.3901, 0.7153], ["N", 0.8578, 0.4402, 0.8007], ["Sc", 0.4643, 0.4133, 0.8639], ["O", 0.428, 0.266, 0.8327], ["O", 0.6864, 0.4669, 0.8518], ["Sr", 0.3275, 0.3634, 0.9337], ["Sr", 0.7389, 0.6293, 0.9374], ["O", 0.5649, 0.888, 0.6682], ["O", 0.5488, 0.2012, 0.7861], ["O", 0.2529, 0.7559, 0.9073], ["O", 0.2588, 0.9512, 0.781], ["N", 0.6008, 0.9102, 0.883], ["Sc", 0.8616, 0.5423, 0.756], ["O", 0.3162, 0.7356, 0.7147], ["Sc", 0.3715, 0.0598, 0.8143], ["O", 0.3181, 0.1422, 0.5978], ["Sr", 0.1022, 0.8998, 0.7448], ["Sc", 0.6252, 0.3722, 0.8117], ["O", 0.9273, 0.1181, 0.8514], ["N", 0.9432, 0.1874, 0.9133], ["O", 0.6938, 0.0398, 0.7589], ["N", 0.6717, 0.3294, 0.6044], ["O", 0.4698, 0.3698, 0.6786], ["Sc", 0.7323, 0.1847, 0.7292], ["O", 0.1523, 0.6059, 0.7677], ["O", 0.4752, 0.6447, 0.7612], ["N", 0.0018, 0.4733, 0.9642], ["O", 0.5165, 0.6202, 0.8489], ["Sr", 0.3596, 0.4608, 0.7973], ["N", 0.8169, 0.1407, 0.9652], ["Sc", 0.1453, 0.4847, 0.6195], ["Sr", 0.0451, 0.8135, 0.6779], ["Sr", 0.3108, 0.6291, 0.8746], ["O", 0.9074, 0.3727, 0.7447], ["O", 0.1682, 0.3387, 0.5968], ["O", 0.0162, 0.0158, 0.9686], ["Sr", 0.5027, 0.8563, 0.934], ["Sc", 0.0096, 0.411, 0.7826], ["O", 0.8463, 0.6789, 0.5979], ["O", 0.7462, 0.8651, 0.8181], ["Sc", 0.5852, 0.8457, 0.8438], ["Sr", 0.2551, 0.9104, 0.6169], ["Sc", 0.6655, 0.6443, 0.7629], ["Sr", 0.128, 0.7479, 0.8102], ["O", 0.4807, 0.9901, 0.5979], ["Sr", 0.4256, 0.8454, 0.7653], ["Sr", 0.6672, 0.0813, 0.6283], ["O", 0.9687, 0.9012, 0.9186], ["N", 0.6807, 0.8513, 0.6024], ["N", 0.6627, 0.4696, 0.7404], ["N", 0.6143, 0.5389, 0.7987], ["O", 0.1104, 0.5536, 0.8436], ["O", 0.5005, 0.5103, 0.5995], ["O", 0.9258, 0.7135, 0.8392], ["O", 0.3175, 0.6626, 0.9629], ["Sc", 0.4292, 0.922, 0.6921], ["O", 0.1425, 0.8153, 0.9654], ["Sc", 0.7213, 0.6708, 0.8308], ["Sr", 0.0515, 0.7821, 0.8844], ["O", 0.9995, 0.5023, 0.5968], ["Sc", 0.1474, 0.2236, 0.7378], ["Sc", 0.7806, 0.1248, 0.8847], ["O", 0.5123, 0.5116, 0.9651], ["Sc", 0.727, 0.3975, 0.8915], ["N", 0.9077, 0.5494, 0.9122], ["Sc", 0.0352, 0.2034, 0.6839], ["Sc", 0.0508, 0.3302, 0.8479], ["Sc", 0.497, 0.1823, 0.9399], ["Sc", 0.1228, 0.5655, 0.726], ["O", 0.0797, 0.3065, 0.8068], ["N", 0.8405, 0.0979, 0.7082], ["O", 0.2028, 0.9686, 0.8417], ["Sc", 0.3577, 0.1616, 0.6911], ["O", 0.6706, 0.3384, 0.9648], ["Sr", 0.7271, 0.5322, 0.6899], ["N", 0.015, 0.9918, 0.6008], ["Sr", 0.0076, 0.0111, 0.8133], ["Sr", 0.4193, 0.0136, 0.8784], ["Sr", 0.4605, 0.3199, 0.6278], ["Sc", 0.108, 0.642, 0.9391], ["Sc", 0.8997, 0.5055, 0.8411], ["O", 0.8687, 0.1802, 0.5985], ["O", 0.7172, 0.7848, 0.7193], ["Sc", 0.8435, 0.5125, 0.6178], ["O", 0.0055, 0.0609, 0.7618], ["N", 0.3252, 0.1796, 0.9648], ["Sc", 0.5019, 0.2653, 0.7505], ["N", 0.4734, 0.9369, 0.824], ["O", 0.8372, 0.3129, 0.8595], ["O", 0.3409, 0.311, 0.7535], ["O", 0.9935, 0.6526, 0.7198], ["O", 0.2468, 0.3716, 0.8683], ["Sc", 0.8167, 0.969, 0.7418], ["Sr", 0.0993, 0.1071, 0.8843], ["Sc", 0.0218, 0.1635, 0.6198], ["O", 0.4848, 0.0171, 0.9649], ["O", 0.5521, 0.4407, 0.9027], ["N", 0.5061, 0.1227, 0.7177], ["Sc", 0.1652, 0.995, 0.943]]}, "definitions": "The barrier for holes is the channel's valence edge less the insulator's, and that for electrons is the insulator's conduction edge less the channel's. By our own rule, the glass's valence edge passes over one filled level for every 20 anions, which in oxides usually puts it 0.2 to 0.7 eV under the highest, and with nitrogen can put it further. Its conduction edge passes over up to as many empty levels that are spread over fewer than ten atoms.", "run_times": ["r²SCAN and HSE06 on the channel's crystal (8 atoms): 8 s on 16 vCPUs (Intel Xeon).", "melt, quench and vibrations of the glass with PET-MAD, 6 runs (107 atoms): 1,844 to 2,069 s each on 4 vCPUs (AMD EPYC).", "r²SCAN relaxation of the glass in the DFT code, 6 runs (107 atoms): 149 to 769 s each on 16 vCPUs (AMD EPYC, Intel Xeon).", "levels of the glass in the DFT code, once with HSE06 and twice with dielectric-dependent PBE0, 6 runs (107 atoms): 296 to 974 s each on 16 vCPUs (AMD EPYC, Intel Xeon).", "melt and quench of the insulator on the channel with PET-MAD, 10 runs (285 atoms): 711 to 4,258 s each on 16 vCPUs (AMD EPYC, Intel Xeon).", "r²SCAN relaxation of the stack in the DFT code, 10 runs (381 atoms): 263 to 419 s each on 16 vCPUs (AMD EPYC)."]}